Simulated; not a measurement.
{"material": "amorphous GaTbO₃ on monolayer WSe₂", "family": "amorphous insulators on monolayer channels", "design": {"channel": "WSe2", "host": "Ga", "guest": "Tb", "share": 0.5, "nitrogen": 0}, "what": "one periodic stack of amorphous GaTbO₃ and monolayer WSe₂, with two interfaces", "formula": "Ga26Tb26W12H8O82Se24", "method": "A stack is periodic, with one perfect trigonal prismatic sheet of 12 formula units between the two faces of a film of the insulator. The film was melted and quenched alone by the learned potential PET-MAD, with every mass set to 25 u, and four hydrogens on each face, which extra anions balance (two H₂O in an oxide). Restraints kept it within 21 Å, the anions apart, and each hydrogen on an anion near its face. That potential, with D3's dispersion, laid the sheet on the film and set the stack's height. Then r²SCAN+rVV10 relaxed its atoms for up to about eight steps at Γ, and r²SCAN at one other k-point lined up the sheet and the film's middle by the potentials at their atoms. The insulator's edges are medians over 6 cells of the glass alone, which PET-MAD quenched and r²SCAN relaxed. They are from PBE0 with 1/ε∞ of exact exchange, in one snapshot of PET-MAD's zero-point and 300 K vibrations. The sheet is cut from the 2H crystal, as r²SCAN+rVV10 relaxes that. Its edges are the free sheet's in HSE06, each moved as spin–orbit coupling moves r²SCAN's. The code is our DFT code, but for the crystal, the spin–orbit shifts and the glass's ε∞, which are VASP's.", "check_against_measurements": {"summary": "This method failed its check, against 20 barriers for holes by photoemission on MoS₂ and WS₂ of one or more layers. A change of insulator was 1.31 eV off (root mean square), where 0.5 was allowed and predicting no change gives 1.28. The values were 1.0 eV off, and the worst, one each of TiO₂ and ZnO, 2.5 eV. Three changes of channel on silica were 0.95 eV off, against 0.57. Six conduction edges by internal photoemission were from 0.4 eV too low to 1.4 eV too high. These figures are from before hydrogen was tethered to the anions in the melt. The channel's gap, which the barrier for electrons subtracts, is unchecked, as are the density, the permittivity and the bonds.", "properties": {}}, "known_limit": "Where our DFT code holds a lanthanide's 4f shell in the core, it uses pslibrary's PAW files with an added f projector. That projector was set by agreement with VASP, so a repeat in VASP isn't wholly independent.", "caveats": ["The barriers rest on the dipoles of the film's faces, which the potential and the assumed amount of hydrogen set, and the standard errors leave that out. The potential feels no long-range field, and nothing keeps a film unpolarised. So a stack's barriers are for the film's middle, between faces whose own can differ by 2 eV. An insulator that is grown on a sheet may meet it quite differently, and its screening of the sheet's gap isn't included.", "A stack has a gap if r²SCAN gives it over 0.3 eV at its one k-point. The others are averaged in, and the mean is unsound if they are the majority.", "The learned potential treated Tb as Y. DFT has Tb with its 4f shell in the core, so the edges leave out any 4f levels.", "By our own rule, a cell is partly crystallised if its cations' strongest Bragg peak is over half a perfect crystal's. Glassy ones have 0.15 to 0.4 of it, and some lie between.", "The hybrid's gaps of these glasses can miss those of real films by about 2 eV either way. Silica's is 9.9 eV against a measured 8.9 (Afanas'ev and Stesmans, 2000).", "The quick quench leaves defects in some films, such as molecules of water, or silicon with under four anions."], "this_stack": {"electron_barrier_ev": 1.122, "hole_barrier_ev": 2.31, "r2scan_gap_at_one_k_point_ev": 2.27}, "mean_of_all_stacks": {"electron_barrier_ev": 1.194, "hole_barrier_ev": 2.238, "percent_with_a_gap": 100.0}, "partly_crystallised": false, "strongest_bragg_peak_of_the_cations": 0.25, "closest_pair_across_without_hydrogen": {"atoms": "Se–O", "angstrom": 3.11}, "hydrogens_on_no_anion": 0, "oxygens_with_two_or_more_hydrogens": 1, "quench_ps": 14.7, "structure_from_learned_potential": {"lattice_angstrom": [[11.424, 0.0, 0.0], [-5.712, 9.894, 0.0], [0.0, 0.0, 25.539]], "sites_fractional": [["W", 0.1525, 0.6496, 0.0556], ["Se", 0.8213, 0.3194, 0.9912], ["Se", 0.8197, 0.3181, 0.122], ["W", 0.3206, 0.9869, 0.0555], ["Se", 0.9855, 0.6525, 0.9919], ["Se", 0.9874, 0.6508, 0.1208], ["W", 0.1535, 0.1534, 0.0568], ["Se", 0.8198, 0.8188, 0.9917], ["Se", 0.8198, 0.8193, 0.1219], ["W", 0.3207, 0.485, 0.0572], ["Se", 0.9872, 0.1527, 0.9914], ["Se", 0.9869, 0.1529, 0.1221], ["W", 0.4887, 0.8194, 0.0564], ["Se", 0.1547, 0.4834, 0.9916], ["Se", 0.1538, 0.486, 0.122], ["W", 0.4872, 0.3184, 0.0567], ["Se", 0.1514, 0.9867, 0.9917], ["Se", 0.1547, 0.9865, 0.1213], ["W", 0.6536, 0.652, 0.0571], ["Se", 0.3208, 0.3192, 0.9917], ["Se", 0.3207, 0.3183, 0.122], ["W", 0.8205, 0.9865, 0.0569], ["Se", 0.4873, 0.6513, 0.9919], ["Se", 0.4872, 0.6534, 0.1221], ["W", 0.6544, 0.1527, 0.0563], ["Se", 0.3209, 0.8173, 0.9914], ["Se", 0.3183, 0.818, 0.1191], ["W", 0.8191, 0.4838, 0.0567], ["Se", 0.4883, 0.1534, 0.9908], ["Se", 0.4867, 0.1508, 0.1215], ["W", 0.9862, 0.8195, 0.0568], ["Se", 0.6535, 0.4855, 0.9917], ["Se", 0.6534, 0.4847, 0.122], ["W", 0.9868, 0.3189, 0.0568], ["Se", 0.6548, 0.986, 0.9911], ["Se", 0.6532, 0.9864, 0.122], ["O", 0.6834, 0.8837, 0.5233], ["O", 0.1991, 0.1185, 0.3749], ["Ga", 0.8904, 0.5549, 0.5447], ["Ga", 0.9968, 0.7954, 0.7519], ["O", 0.6865, 0.3174, 0.6692], ["O", 0.0589, 0.9458, 0.6517], ["O", 0.3384, 0.6616, 0.3557], ["O", 0.6771, 0.3398, 0.3991], ["O", 0.5408, 0.1921, 0.5765], ["Ga", 0.0964, 0.1733, 0.334], ["O", 0.4706, 0.5268, 0.8209], ["O", 0.7756, 0.75, 0.6097], ["O", 0.0415, 0.9774, 0.7628], ["Tb", 0.313, 0.3224, 0.7942], ["Tb", 0.299, 0.8178, 0.4032], ["O", 0.0813, 0.568, 0.8854], ["O", 0.809, 0.6595, 0.383], ["Ga", 0.972, 0.6737, 0.415], ["O", 0.759, 0.4474, 0.8225], ["O", 0.7338, 0.1233, 0.6058], ["O", 0.3578, 0.9245, 0.3206], ["O", 0.2401, 0.91, 0.8864], ["O", 0.0147, 0.7429, 0.5662], ["O", 0.8965, 0.4638, 0.2559], ["O", 0.432, 0.7665, 0.8664], ["Ga", 0.1919, 0.7973, 0.5407], ["O", 0.9507, 0.9021, 0.4452], ["O", 0.2239, 0.3511, 0.3292], ["O", 0.7049, 0.4195, 0.533], ["Tb", 0.386, 0.119, 0.5108], ["O", 0.1195, 0.8067, 0.7984], ["Tb", 0.1938, 0.8067, 0.2571], ["Ga", 0.4186, 0.6835, 0.6383], ["O", 0.5609, 0.6339, 0.3152], ["O", 0.3833, 0.8503, 0.2255], ["O", 0.6985, 0.8605, 0.3892], ["O", 0.1591, 0.3235, 0.5414], ["Tb", 0.7696, 0.0414, 0.3136], ["Tb", 0.6392, 0.4727, 0.4524], ["O", 0.3797, 0.06, 0.4077], ["O", 0.2586, 0.5392, 0.6554], ["Tb", 0.7515, 0.2419, 0.5324], ["O", 0.8216, 0.9734, 0.7165], ["Tb", 0.4482, 0.4044, 0.3063], ["O", 0.9406, 0.0029, 0.5593], ["Ga", 0.8227, 0.5049, 0.6885], ["Ga", 0.5056, 0.9794, 0.2715], ["Ga", 0.9472, 0.1937, 0.816], ["O", 0.1008, 0.2774, 0.7738], ["O", 0.6633, 0.1385, 0.2668], ["O", 0.3744, 0.1003, 0.674], ["Tb", 0.2976, 0.3808, 0.6107], ["O", 0.3428, 0.5321, 0.4673], ["Tb", 0.505, 0.6584, 0.3996], ["O", 0.1866, 0.9923, 0.2816], ["Tb", 0.7124, 0.318, 0.3136], ["Tb", 0.8259, 0.793, 0.5118], ["Ga", 0.0109, 0.9435, 0.2687], ["Tb", 0.1251, 0.4537, 0.722], ["O", 0.4788, 0.5884, 0.594], ["O", 0.1043, 0.8357, 0.3846], ["O", 0.878, 0.6305, 0.4787], ["Tb", 0.6568, 0.5364, 0.7881], ["Tb", 0.1042, 0.9769, 0.8471], ["O", 0.6808, 0.4877, 0.2862], ["Tb", 0.1277, 0.4838, 0.3484], ["Ga", 0.2317, 0.0313, 0.6272], ["O", 0.6297, 0.6576, 0.4758], ["O", 0.6549, 0.0843, 0.3758], ["O", 0.82, 0.5398, 0.6162], ["Ga", 0.1011, 0.1406, 0.5387], ["Tb", 0.0554, 0.116, 0.7007], ["O", 0.5614, 0.7181, 0.6839], ["O", 0.7031, 0.571, 0.7046], ["Tb", 0.6688, 0.9812, 0.4491], ["Ga", 0.4423, 0.2782, 0.6929], ["O", 0.8577, 0.8381, 0.3105], ["Ga", 0.832, 0.9048, 0.7855], ["O", 0.4486, 0.3162, 0.4844], ["O", 0.5118, 0.4051, 0.6351], ["O", 0.802, 0.1886, 0.7786], ["O", 0.9184, 0.4381, 0.7311], ["O", 0.6271, 0.8156, 0.7885], ["Ga", 0.5668, 0.1605, 0.4112], ["O", 0.0866, 0.5996, 0.4143], ["Ga", 0.8361, 0.3584, 0.8008], ["O", 0.4705, 0.2236, 0.3111], ["Ga", 0.6308, 0.8785, 0.7222], ["Tb", 0.4653, 0.7033, 0.5202], ["O", 0.9926, 0.8001, 0.2264], ["Tb", 0.7933, 0.2057, 0.6911], ["O", 0.2207, 0.8933, 0.4794], ["Ga", 0.638, 0.3683, 0.6026], ["O", 0.9059, 0.3045, 0.3435], ["O", 0.5728, 0.1098, 0.4807], ["Tb", 0.4993, 0.027, 0.6289], ["O", 0.8448, 0.1848, 0.4702], ["O", 0.004, 0.2663, 0.6741], ["Tb", 0.2931, 0.327, 0.4373], ["Ga", 0.3207, 0.0724, 0.3363], ["O", 0.8407, 0.7494, 0.7937], ["O", 0.9956, 0.0945, 0.2727], ["Ga", 0.7305, 0.6486, 0.3158], ["O", 0.5916, 0.0021, 0.6999], ["Tb", 0.7492, 0.9433, 0.6003], ["O", 0.9492, 0.4349, 0.5383], ["O", 0.2468, 0.1736, 0.8497], ["O", 0.1575, 0.6075, 0.2759], ["O", 0.2464, 0.1677, 0.5849], ["O", 0.1025, 0.3522, 0.4227], ["Ga", 0.9246, 0.2334, 0.4066], ["Ga", 0.8578, 0.8631, 0.3842], ["Ga", 0.1388, 0.978, 0.432], ["O", 0.1861, 0.1181, 0.4807], ["O", 0.5889, 0.8764, 0.2833], ["O", 0.2733, 0.2813, 0.6941], ["Ga", 0.4543, 0.6742, 0.8095], ["O", 0.4928, 0.3343, 0.7588], ["O", 0.285, 0.6192, 0.7802], ["O", 0.4629, 0.813, 0.4479], ["O", 0.9491, 0.338, 0.8513], ["Tb", 0.4089, 0.6829, 0.2725], ["Ga", 0.9428, 0.7633, 0.6302], ["Tb", 0.1288, 0.476, 0.4934], ["O", 0.9735, 0.6958, 0.6927], ["O", 0.9109, 0.0281, 0.8399], ["O", 0.2951, 0.9411, 0.5858], ["Ga", 0.6248, 0.6086, 0.6465], ["O", 0.2482, 0.6752, 0.5339], ["O", 0.4767, 0.449, 0.3914], ["O", 0.3829, 0.4911, 0.2371], ["O", 0.4946, 0.8393, 0.6011], ["Tb", 0.2269, 0.7348, 0.8416], ["O", 0.9366, 0.0872, 0.3753], ["H", 0.8672, 0.5261, 0.2451], ["H", 0.2992, 0.4305, 0.2198], ["H", 0.9984, 0.5155, 0.2593], ["H", 0.9274, 0.771, 0.1983], ["H", 0.0095, 0.5674, 0.9053], ["H", 0.0173, 0.4289, 0.8686], ["H", 0.3052, 0.9692, 0.9116], ["H", 0.5161, 0.8355, 0.8808]]}, "structure_after_r2scan": {"lattice_angstrom": [[11.424, 0.0, 0.0], [-5.712, 9.894, 0.0], [0.0, 0.0, 25.539]], "sites_fractional": [["W", 0.0729, 0.6235, 0.0545], ["Se", 0.7404, 0.2913, 0.9886], ["Se", 0.7399, 0.2916, 0.1201], ["W", 0.24, 0.9578, 0.0538], ["Se", 0.9066, 0.6235, 0.9886], ["Se", 0.9049, 0.6237, 0.1188], ["W", 0.0736, 0.1264, 0.0533], ["Se", 0.7391, 0.7909, 0.9886], ["Se", 0.7414, 0.7923, 0.1196], ["W", 0.2403, 0.4586, 0.055], ["Se", 0.9064, 0.126, 0.9882], ["Se", 0.9072, 0.1249, 0.1196], ["W", 0.4072, 0.792, 0.0552], ["Se", 0.0739, 0.4576, 0.9893], ["Se", 0.0729, 0.4576, 0.1204], ["W", 0.4069, 0.2923, 0.0544], ["Se", 0.074, 0.959, 0.9878], ["Se", 0.0738, 0.9603, 0.1182], ["W", 0.5736, 0.6247, 0.0546], ["Se", 0.2413, 0.294, 0.9886], ["Se", 0.2395, 0.2907, 0.1197], ["W", 0.7408, 0.9587, 0.054], ["Se", 0.4068, 0.6252, 0.9896], ["Se", 0.4076, 0.6261, 0.1204], ["W", 0.5746, 0.1252, 0.0545], ["Se", 0.24, 0.7889, 0.9896], ["Se", 0.2383, 0.7912, 0.1199], ["W", 0.7385, 0.4568, 0.054], ["Se", 0.4082, 0.1261, 0.9894], ["Se", 0.4067, 0.1243, 0.1196], ["W", 0.9068, 0.7918, 0.0534], ["Se", 0.5728, 0.4584, 0.9886], ["Se", 0.5733, 0.4578, 0.1201], ["W", 0.9066, 0.2915, 0.0545], ["Se", 0.573, 0.9578, 0.9891], ["Se", 0.5754, 0.9592, 0.12], ["O", 0.7002, 0.8849, 0.5265], ["O", 0.2217, 0.1223, 0.381], ["Ga", 0.9093, 0.5554, 0.545], ["Ga", 0.04, 0.8307, 0.7395], ["O", 0.6982, 0.3169, 0.669], ["O", 0.0738, 0.9237, 0.6628], ["O", 0.3571, 0.6614, 0.3563], ["O", 0.6989, 0.3414, 0.3995], ["O", 0.5601, 0.195, 0.5757], ["Ga", 0.1177, 0.1729, 0.3375], ["O", 0.5035, 0.5502, 0.8255], ["O", 0.7954, 0.7483, 0.6097], ["O", 0.0704, 0.0106, 0.7591], ["Tb", 0.3378, 0.3532, 0.795], ["Tb", 0.3191, 0.8172, 0.4025], ["O", 0.0815, 0.5965, 0.8724], ["O", 0.8272, 0.6591, 0.3842], ["Ga", 0.9912, 0.6738, 0.4162], ["O", 0.7879, 0.4679, 0.8261], ["O", 0.7512, 0.1251, 0.6104], ["O", 0.3784, 0.9237, 0.3201], ["O", 0.2669, 0.933, 0.8827], ["O", 0.0322, 0.7444, 0.5667], ["O", 0.9172, 0.4657, 0.2541], ["O", 0.4577, 0.7937, 0.8651], ["Ga", 0.2093, 0.8032, 0.5422], ["O", 0.9657, 0.9076, 0.4483], ["O", 0.2415, 0.3497, 0.3269], ["O", 0.7251, 0.4207, 0.5335], ["Tb", 0.4139, 0.1127, 0.5078], ["O", 0.1672, 0.8489, 0.7864], ["Tb", 0.2192, 0.8123, 0.2541], ["Ga", 0.4417, 0.7013, 0.6404], ["O", 0.5787, 0.6296, 0.3164], ["O", 0.4079, 0.8535, 0.2227], ["O", 0.7197, 0.8588, 0.3882], ["O", 0.185, 0.3294, 0.5394], ["Tb", 0.7928, 0.0376, 0.313], ["Tb", 0.6585, 0.4729, 0.4533], ["O", 0.4067, 0.0595, 0.4093], ["O", 0.2814, 0.5599, 0.6578], ["Tb", 0.7748, 0.2417, 0.5356], ["O", 0.8457, 0.0002, 0.7132], ["Tb", 0.4647, 0.4005, 0.3083], ["O", 0.9512, 0.0041, 0.5645], ["Ga", 0.8346, 0.5034, 0.6902], ["Ga", 0.5276, 0.9776, 0.2709], ["Ga", 0.97, 0.2072, 0.8176], ["O", 0.119, 0.2999, 0.7744], ["O", 0.6855, 0.1358, 0.267], ["O", 0.388, 0.1158, 0.676], ["Tb", 0.3097, 0.398, 0.6144], ["O", 0.3613, 0.5372, 0.4689], ["Tb", 0.5239, 0.6585, 0.4004], ["O", 0.2067, 0.9942, 0.2855], ["Tb", 0.7347, 0.317, 0.3133], ["Tb", 0.8423, 0.7943, 0.5157], ["Ga", 0.0315, 0.9426, 0.2708], ["Tb", 0.1427, 0.4734, 0.7242], ["O", 0.4985, 0.6018, 0.5968], ["O", 0.1186, 0.8388, 0.3872], ["O", 0.898, 0.6325, 0.4795], ["Tb", 0.6882, 0.5606, 0.79], ["Tb", 0.133, 0.9995, 0.8421], ["O", 0.7038, 0.4883, 0.2865], ["Tb", 0.147, 0.4827, 0.3463], ["Ga", 0.2408, 0.0306, 0.6318], ["O", 0.6487, 0.6607, 0.477], ["O", 0.6852, 0.0885, 0.3763], ["O", 0.8385, 0.5395, 0.6169], ["Ga", 0.1116, 0.1434, 0.5444], ["Tb", 0.0882, 0.1415, 0.6934], ["O", 0.5988, 0.7481, 0.6797], ["O", 0.7183, 0.5755, 0.7039], ["Tb", 0.7002, 0.9833, 0.4498], ["Ga", 0.4615, 0.2955, 0.6955], ["O", 0.8765, 0.8366, 0.3113], ["Ga", 0.8709, 0.9284, 0.7804], ["O", 0.4688, 0.3145, 0.4883], ["O", 0.5263, 0.4102, 0.6337], ["O", 0.8172, 0.1941, 0.7834], ["O", 0.9255, 0.4347, 0.7339], ["O", 0.6587, 0.826, 0.7882], ["Ga", 0.5945, 0.1611, 0.411], ["O", 0.1057, 0.6, 0.4147], ["Ga", 0.8491, 0.3636, 0.8048], ["O", 0.4923, 0.2218, 0.3136], ["Ga", 0.6546, 0.896, 0.725], ["Tb", 0.4816, 0.7111, 0.5209], ["O", 0.0178, 0.8051, 0.2262], ["Tb", 0.8157, 0.2123, 0.6944], ["O", 0.2382, 0.8928, 0.4795], ["Ga", 0.6528, 0.371, 0.6023], ["O", 0.9267, 0.3092, 0.3436], ["O", 0.6022, 0.1119, 0.4807], ["Tb", 0.5178, 0.0414, 0.6337], ["O", 0.8727, 0.1928, 0.4718], ["O", 0.0323, 0.2918, 0.6723], ["Tb", 0.3103, 0.3271, 0.4444], ["Ga", 0.3418, 0.0721, 0.3393], ["O", 0.8796, 0.7724, 0.7825], ["O", 0.0162, 0.0932, 0.2759], ["Ga", 0.749, 0.6475, 0.3161], ["O", 0.6043, 0.0129, 0.7058], ["Tb", 0.7568, 0.9375, 0.6064], ["O", 0.9707, 0.4378, 0.5403], ["O", 0.2701, 0.1982, 0.8489], ["O", 0.1836, 0.6136, 0.2747], ["O", 0.2098, 0.1661, 0.6092], ["O", 0.1246, 0.3545, 0.4215], ["Ga", 0.9446, 0.2371, 0.4065], ["Ga", 0.8767, 0.8563, 0.3859], ["Ga", 0.1528, 0.9789, 0.4367], ["O", 0.2046, 0.1133, 0.4907], ["O", 0.6066, 0.872, 0.2847], ["O", 0.3026, 0.3171, 0.6998], ["Ga", 0.484, 0.6945, 0.8126], ["O", 0.518, 0.3564, 0.7606], ["O", 0.3151, 0.6333, 0.781], ["O", 0.4875, 0.8206, 0.4475], ["O", 0.9645, 0.3455, 0.856], ["Tb", 0.4259, 0.6796, 0.2718], ["Ga", 0.955, 0.7475, 0.6316], ["Tb", 0.1454, 0.4813, 0.4909], ["O", 0.9925, 0.6841, 0.6938], ["O", 0.9367, 0.0407, 0.8388], ["O", 0.3088, 0.9563, 0.5855], ["Ga", 0.6416, 0.6141, 0.6463], ["O", 0.2657, 0.6818, 0.5339], ["O", 0.4905, 0.4452, 0.3945], ["O", 0.4075, 0.4887, 0.2365], ["O", 0.5071, 0.8537, 0.602], ["Tb", 0.2519, 0.7614, 0.8355], ["O", 0.957, 0.09, 0.3777], ["H", 0.8836, 0.5272, 0.2475], ["H", 0.3248, 0.4266, 0.2189], ["H", 0.0183, 0.5191, 0.2567], ["H", 0.9419, 0.7575, 0.203], ["H", 0.9903, 0.5827, 0.8726], ["H", 0.0337, 0.4381, 0.8684], ["H", 0.3306, 0.996, 0.9074], ["H", 0.54, 0.8671, 0.8792]]}, "definitions": "The barrier for holes is the channel's valence edge less the insulator's, and that for electrons is the insulator's conduction edge less the channel's. By our own rule, the glass's valence edge passes over one filled level for every 20 anions, which in oxides usually puts it 0.2 to 0.7 eV under the highest, and with nitrogen can put it further. Its conduction edge passes over up to as many empty levels that are spread over fewer than ten atoms.", "run_times": ["r²SCAN and HSE06 on the channel in our DFT code, 2 runs (3 to 12 atoms): 24 to 45 s each on 16 vCPUs (AMD EPYC, Intel Xeon).", "melt, quench and vibrations of the glass with PET-MAD, 6 runs (110 atoms): 2,431 to 2,535 s each on 4 vCPUs (AMD EPYC).", "r²SCAN relaxation of the glass in our DFT code, 6 runs (110 atoms): 120 to 667 s each on 16 vCPUs (AMD EPYC).", "levels of the glass in our DFT code, once with HSE06 and twice with dielectric-dependent PBE0, 6 runs (110 atoms): 600 to 714 s each on 16 vCPUs (AMD EPYC, Intel Xeon).", "melt and quench of the film with PET-MAD, 16 runs (142 atoms): 2,154 to 3,027 s each on 4 vCPUs (AMD EPYC).", "relaxation of the sheet on the film with PET-MAD and D3, 16 runs (178 atoms): 396 to 761 s each on 4 vCPUs (AMD EPYC).", "r²SCAN+rVV10 relaxation of the stack in our DFT code, 15 runs (178 atoms): 100 to 294 s each on 16 vCPUs (AMD EPYC, Intel Xeon).", "r²SCAN+rVV10 relaxation of the stack in our DFT code, with no result as it stopped with an error, 2 runs: 269 to 291 s each on 16 vCPUs (AMD EPYC)."]}